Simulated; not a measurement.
{"material": "amorphous SiO₂/largely crystalline HfO₂ with an oxide layer of 75% Ce and 25% Sr", "family": "dipole layers between amorphous silica and largely crystalline hafnia", "design": {"dopant": "Sr", "codopant": "Ce", "share": 75}, "added_cations_1e14_per_cm2": {"Ce": 5.44, "Sr": 1.81}, "method": "Learned potentials made this structure. NEP89 quenched the two films, and PET-MAD relaxed them, and then, with every mass set to 25 u, melted the middle of the stack at 5000 K, held it at 3200 K for 4.5 ps, cooled it to 1400 K in 9 ps and then to 100 K, and relaxed it. r²SCAN at 500 eV (PAW, Γ point, dipole correction) then relaxed it for up to 12 steps, towards 0.12 eV/Å. Atoms tagged 0 stayed where the potentials put them, and those tagged 2 moved as one body. The undoped stacks' and crystalline oxides' values were calculated beforehand in the DFT code, with the same PAW files. A threshold shift is the vacuum step of a blank, which is the same stack with a layer of HfO₂, less this stack's.", "check_against_measurements": "This method missed its check: for six elements, differences between mean shifts were 0.32 V off, where 0.25 was allowed and predicting no change gives 0.44. That supports a large change's direction, and not its size. The other quantities are unchecked. No measured shift was compared for Ce. Measured with Sr alone, in other stacks: the most negative of five caps of unknown dose (Kirsch et al., Applied Physics Letters, 2008), whose shifts were 0.25 to 0.6 V in size (Sivasubramani et al., VLSI Symposium 2007).", "limits": "There is no silicon channel, gate metal or fixed charge, and the layer was put at the interface by hand. The potentials have no explicit long-range electrostatics. PET-MAD's energies favour large dipoles more than r²SCAN's do, so it probably exaggerates differences between layers. The slab's free faces can set its gap. The melt's height is fixed by an assumed volume for each oxide, which the added thickness mostly repeats.", "note": "This is one small glass. Its step scatters from glass to glass by 0.6 to 1.2 V, depending on the layer, so only the mean of many is a prediction. A state's shares are as the DFT code divides it among the atoms, and another division would give other shares.", "zero_of_the_shifts": "The blank only adds HfO₂ to HfO₂, which should shift nothing, yet its vacuum step lies 0.26 ± 0.05 V from that of the stack with no layer, for an unknown cause. So the zero of these shifts is unsure by about that much, and those from the blank were mostly more negative than the measured ones.", "threshold_shift_of_all_cells_V": {"mean": -0.599, "standard_error": 0.063, "cells": 122, "mean_from_the_stack_with_no_layer": -0.347}, "r2SCAN": {"vacuum_step_hafnia_less_silica_eV": -1.074, "slab_gap_eV": 0.251, "highest_filled_state_shares": {"Si": 0.02, "O": 0.7, "Hf": 0.0, "Ce": 0.28, "Sr": 0.0}, "lowest_empty_state_shares": {"Si": 0.0, "O": 0.04, "Hf": 0.0, "Ce": 0.96, "Sr": 0.0}, "threshold_shift_V": -0.858, "largest_force_left_eV_per_angstrom": 0.118, "dopants": {"Ce": {"effective_coordination_number": 5.03, "oxygen_bond_angstrom": 2.213, "share_of_its_oxygens_on_Si": 0.38, "share_of_its_oxygens_on_Hf": 0.59}, "Sr": {"effective_coordination_number": 4.91, "oxygen_bond_angstrom": 2.583, "share_of_its_oxygens_on_Si": 0.58, "share_of_its_oxygens_on_Hf": 0.42}}, "Si_O_Si_bridges": 40, "oxygens_on_one_Si": 16, "O_O_bonds": 0}, "structure_from_the_learned_potentials": {"cell_angstrom": [10.5, 10.5, 29.0], "elements": "Si O O O O Si Si O O O Si O Si O O Si Si O Si Si O O O O O O O Si O O Si O O O O O O O Si O Si Si O O Si O Si O O O O Si O O O O Si O O O Si O O Si O O Si O O Si Si Si O Hf Hf O O O O O O O O Hf O Hf O O O O O Hf O Hf O Hf O O O O O Hf Hf O O Hf Hf O O O O O Hf Hf O O O O Hf Hf O O O O Hf Hf O O O O Hf Hf O O Hf Hf O Hf Hf O O O Hf O O O O Ce Ce O Ce Sr O O O O O Sr O Ce O O O Ce Ce O", "tags": "0000010110110111001010101011001011000011011001010110110111100001101001002212221211111122212121211221211122121112221111221221121112222221122122111111111111111111111111", "positions_angstrom": [[2.89, 8.423, 5.629], [7.888, 6.806, 5.977], [8.286, 2.009, 6.955], [9.665, 8.575, 5.481], [4.387, 8.602, 5.053], [4.484, 4.219, 13.108], [6.776, 9.222, 8.51], [1.552, 4.439, 10.71], [2.249, 9.056, 13.386], [8.072, 8.752, 7.646], [9.441, 10.29, 12.381], [7.965, 9.62, 12.607], [1.938, 3.24, 6.696], [7.34, 0.211, 9.252], [8.044, 7.935, 16.107], [7.822, 4.389, 9.136], [1.843, 8.073, 8.17], [3.144, 2.26, 6.216], [6.619, 7.549, 15.45], [1.388, 6.0, 6.17], [4.744, 0.864, 10.651], [4.971, 0.527, 5.464], [7.643, 0.27, 14.969], [1.742, 9.541, 5.271], [6.67, 6.01, 14.875], [8.966, 5.626, 8.165], [6.161, 8.671, 14.351], [7.254, 5.178, 13.532], [0.643, 9.047, 7.629], [0.4, 2.81, 6.392], [7.974, 1.423, 10.195], [2.182, 4.626, 5.933], [10.427, 9.014, 11.981], [8.436, 5.934, 12.846], [7.006, 9.18, 5.218], [5.868, 2.868, 5.908], [1.496, 6.551, 7.702], [10.315, 5.756, 5.873], [1.071, 8.084, 12.997], [6.397, 8.149, 9.587], [8.16, 8.385, 6.052], [5.473, 1.463, 11.978], [4.604, 2.648, 12.671], [10.125, 0.452, 6.001], [8.85, 5.644, 6.542], [3.853, 3.124, 9.898], [0.329, 9.528, 6.091], [1.921, 8.528, 9.684], [4.987, 1.571, 7.967], [7.198, 5.408, 10.163], [1.421, 6.851, 11.941], [9.874, 1.693, 6.973], [6.967, 1.816, 11.421], [5.772, 7.471, 11.998], [2.157, 7.042, 5.193], [5.301, 7.578, 16.408], [6.869, 10.01, 13.799], [8.484, 2.942, 9.692], [1.373, 0.854, 16.022], [5.635, 9.435, 7.383], [4.702, 1.822, 6.375], [6.578, 3.609, 8.269], [3.113, 8.473, 7.246], [1.785, 5.268, 12.119], [10.204, 0.623, 17.951], [1.97, 3.516, 8.281], [2.701, 4.242, 9.542], [10.328, 1.296, 8.458], [8.047, 4.34, 6.078], [4.095, 1.611, 9.357], [7.188, 3.207, 6.8], [5.518, 9.542, 5.77], [3.575, 2.068, 22.119], [0.074, 0.598, 23.512], [1.857, 7.243, 18.418], [7.07, 2.067, 22.124], [5.319, 4.555, 23.889], [5.325, 6.996, 23.94], [5.896, 4.88, 12.619], [5.326, 9.804, 23.885], [3.639, 0.813, 17.733], [0.18, 3.146, 18.418], [8.882, 3.394, 20.316], [3.462, 10.06, 19.673], [8.894, 5.36, 16.423], [0.17, 4.694, 19.742], [0.071, 4.596, 21.932], [0.069, 7.319, 22.127], [0.079, 9.847, 21.928], [5.329, 3.726, 20.177], [1.827, 9.802, 23.883], [7.536, 3.972, 16.176], [3.572, 4.596, 21.933], [3.402, 4.57, 19.874], [0.072, 2.07, 22.126], [5.282, 7.587, 18.421], [1.827, 8.694, 20.243], [3.572, 7.317, 22.129], [8.82, 4.555, 23.887], [2.332, 6.48, 16.44], [7.076, 7.315, 22.12], [1.715, 1.876, 17.702], [8.904, 2.084, 18.638], [3.303, 3.372, 18.201], [1.826, 1.743, 23.935], [3.575, 0.597, 23.51], [3.539, 4.738, 16.51], [8.818, 7.0, 23.947], [3.91, 5.954, 18.431], [4.039, 4.481, 14.603], [6.676, 6.139, 18.62], [3.578, 9.842, 21.928], [7.073, 5.849, 23.516], [8.821, 3.185, 22.414], [1.796, 3.815, 16.245], [5.225, 0.64, 19.915], [3.446, 8.657, 18.166], [9.307, 0.672, 10.96], [7.071, 0.6, 23.514], [8.822, 8.435, 22.412], [7.173, 0.923, 18.233], [1.82, 4.552, 23.888], [8.826, 9.808, 23.88], [5.213, 8.576, 20.253], [7.266, 4.722, 19.87], [1.822, 8.433, 22.411], [1.761, 0.687, 19.483], [10.058, 0.627, 13.563], [0.284, 5.949, 18.027], [5.32, 1.748, 23.942], [5.321, 3.187, 22.414], [5.325, 8.433, 22.413], [1.816, 6.994, 23.941], [7.073, 9.845, 21.931], [0.068, 5.848, 23.517], [7.105, 10.066, 19.81], [1.817, 3.445, 20.371], [1.823, 3.185, 22.412], [3.569, 5.847, 23.519], [5.474, 3.707, 16.644], [8.82, 1.748, 23.941], [7.073, 4.593, 21.932], [0.052, 9.916, 19.717], [2.676, 0.869, 9.11], [8.948, 5.868, 19.854], [8.878, 0.673, 20.115], [6.967, 8.742, 18.339], [5.339, 2.12, 18.218], [5.09, 6.474, 10.622], [0.25, 8.534, 18.167], [0.928, 0.005, 9.743], [8.357, 7.395, 11.118], [8.809, 2.383, 16.442], [3.458, 5.127, 12.183], [1.104, 4.731, 13.464], [0.353, 7.429, 14.31], [5.629, 0.347, 13.149], [3.32, 9.515, 15.409], [7.398, 3.5, 18.3], [9.691, 0.528, 15.703], [7.582, 3.744, 14.222], [3.531, 5.615, 9.331], [1.849, 5.949, 19.987], [0.465, 5.499, 15.426], [8.785, 7.269, 18.09], [8.848, 8.672, 20.192]]}, "structure_after_r2SCAN": {"cell_angstrom": [10.5, 10.5, 29.0], "elements": "Si O O O O Si Si O O O Si O Si O O Si Si O Si Si O O O O O O O Si O O Si O O O O O O O Si O Si Si O O Si O Si O O O O Si O O O O Si O O O Si O O Si O O Si O O Si Si Si O Hf Hf O O O O O O O O Hf O Hf O O O O O Hf O Hf O Hf O O O O O Hf Hf O O Hf Hf O O O O O Hf Hf O O O O Hf Hf O O O O Hf Hf O O O O Hf Hf O O Hf Hf O Hf Hf O O O Hf O O O O Ce Ce O Ce Sr O O O O O Sr O Ce O O O Ce Ce O", "tags": "0000010110110111001010101011001011000011011001010110110111100001101001002212221211111122212121211221211122121112221111221221121112222221122122111111111111111111111111", "positions_angstrom": [[2.89, 8.423, 5.629], [7.888, 6.806, 5.977], [8.286, 2.009, 6.955], [9.665, 8.575, 5.481], [4.387, 8.602, 5.053], [4.546, 4.128, 13.056], [6.776, 9.222, 8.51], [1.57, 4.392, 10.694], [2.313, 8.939, 13.393], [8.072, 8.752, 7.646], [9.506, 10.223, 12.32], [8.052, 9.534, 12.56], [1.938, 3.24, 6.696], [7.355, 0.211, 9.215], [8.129, 7.758, 16.055], [7.854, 4.367, 9.116], [1.843, 8.073, 8.17], [3.144, 2.26, 6.216], [6.711, 7.395, 15.381], [1.388, 6.0, 6.17], [4.775, 0.81, 10.613], [4.971, 0.527, 5.464], [7.723, 0.15, 14.914], [1.742, 9.541, 5.271], [6.757, 5.851, 14.82], [8.966, 5.626, 8.165], [6.281, 8.533, 14.294], [7.33, 5.021, 13.467], [0.643, 9.047, 7.629], [0.4, 2.81, 6.392], [8.005, 1.399, 10.158], [2.182, 4.626, 5.933], [10.513, 8.966, 11.911], [8.518, 5.777, 12.795], [7.006, 9.18, 5.218], [5.868, 2.868, 5.908], [1.496, 6.551, 7.702], [10.315, 5.756, 5.873], [1.123, 8.008, 12.954], [6.41, 8.148, 9.584], [8.16, 8.385, 6.052], [5.532, 1.375, 11.946], [4.656, 2.553, 12.636], [10.125, 0.452, 6.001], [8.85, 5.644, 6.542], [3.853, 3.094, 9.9], [0.329, 9.528, 6.091], [1.884, 8.553, 9.684], [4.987, 1.571, 7.967], [7.24, 5.36, 10.161], [1.495, 6.784, 11.905], [9.874, 1.693, 6.973], [7.01, 1.776, 11.389], [5.934, 7.361, 11.999], [2.157, 7.042, 5.193], [5.382, 7.408, 16.332], [6.945, 9.893, 13.75], [8.52, 2.912, 9.656], [1.455, 0.762, 15.988], [5.635, 9.435, 7.383], [4.702, 1.822, 6.375], [6.578, 3.609, 8.269], [3.113, 8.473, 7.246], [1.845, 5.2, 12.096], [10.265, 0.453, 17.881], [1.97, 3.516, 8.281], [2.724, 4.235, 9.53], [10.328, 1.296, 8.458], [8.047, 4.34, 6.078], [4.118, 1.596, 9.355], [7.188, 3.207, 6.8], [5.518, 9.542, 5.77], [3.656, 1.9, 22.041], [0.155, 0.429, 23.434], [1.933, 7.091, 18.398], [7.151, 1.899, 22.046], [5.401, 4.387, 23.811], [5.406, 6.828, 23.862], [5.965, 4.756, 12.567], [5.407, 9.636, 23.807], [3.698, 0.645, 17.735], [0.257, 2.987, 18.343], [8.954, 3.227, 20.236], [3.549, 9.898, 19.613], [8.976, 5.197, 16.383], [0.247, 4.527, 19.67], [0.152, 4.427, 21.854], [0.15, 7.15, 22.049], [0.161, 9.678, 21.85], [5.408, 3.559, 20.087], [1.908, 9.633, 23.805], [7.591, 3.843, 16.116], [3.653, 4.428, 21.855], [3.476, 4.402, 19.806], [0.154, 1.902, 22.048], [5.37, 7.43, 18.351], [1.913, 8.517, 20.163], [3.654, 7.148, 22.051], [8.902, 4.387, 23.81], [2.418, 6.41, 16.362], [7.158, 7.146, 22.043], [1.813, 1.719, 17.694], [8.976, 1.922, 18.568], [3.369, 3.223, 18.114], [1.908, 1.575, 23.857], [3.656, 0.429, 23.432], [3.622, 4.633, 16.454], [8.9, 6.831, 23.869], [3.981, 5.808, 18.381], [4.111, 4.413, 14.549], [6.748, 5.982, 18.563], [3.66, 9.673, 21.85], [7.154, 5.68, 23.438], [8.902, 3.017, 22.336], [1.875, 3.761, 16.164], [5.309, 0.478, 19.856], [3.533, 8.496, 18.094], [9.34, 0.605, 10.898], [7.153, 0.431, 23.437], [8.903, 8.267, 22.334], [7.25, 0.778, 18.181], [1.901, 4.383, 23.81], [8.908, 9.64, 23.802], [5.28, 8.404, 20.176], [7.344, 4.555, 19.797], [1.903, 8.264, 22.334], [1.821, 0.515, 19.448], [10.147, 0.576, 13.471], [0.384, 5.795, 17.969], [5.402, 1.58, 23.864], [5.403, 3.019, 22.336], [5.407, 8.265, 22.335], [1.898, 6.825, 23.863], [7.154, 9.676, 21.853], [0.149, 5.679, 23.439], [7.184, 9.914, 19.736], [1.906, 3.264, 20.281], [1.904, 3.017, 22.334], [3.651, 5.678, 23.441], [5.534, 3.579, 16.594], [8.902, 1.58, 23.863], [7.155, 4.424, 21.855], [0.125, 9.755, 19.647], [2.688, 0.845, 9.085], [9.028, 5.693, 19.778], [8.962, 0.515, 20.055], [7.037, 8.594, 18.263], [5.409, 1.975, 18.173], [5.169, 6.41, 10.622], [0.334, 8.375, 18.096], [0.947, 0.022, 9.726], [8.38, 7.311, 11.122], [8.885, 2.263, 16.37], [3.511, 5.033, 12.143], [1.159, 4.653, 13.427], [0.357, 7.366, 14.24], [5.72, 0.223, 13.07], [3.348, 9.132, 15.506], [7.471, 3.348, 18.218], [9.792, 0.447, 15.63], [7.658, 3.586, 14.163], [3.53, 5.606, 9.318], [1.925, 5.774, 19.944], [0.527, 5.414, 15.398], [8.866, 7.119, 18.05], [8.928, 8.5, 20.101]]}, "run_times": ["melt and quench of 2 cells with the learned potential PET-MAD, 64 runs (166 atoms): 2,033 to 5,588 s each on 4 vCPUs (AMD EPYC, Intel Xeon).", "r²SCAN relaxation, 128 runs (166 atoms): 487 to 14,001 s each on 16 vCPUs (AMD EPYC, Intel Xeon).", "HSE06 single point, 4 runs (166 atoms): 531 to 1,068 s each on 16 vCPUs (AMD EPYC, Intel Xeon)."]}